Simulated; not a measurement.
{"formula": "Rb3Ce2PaSe6", "space_group": "C2/m", "property": "electric field gradients and quadrupole couplings", "method": {"name": "r²SCAN+rVV10", "program": "dft", "known_error": "In our tests on 74 crystals, none a known magnet or with a U, 83 quadrupole couplings lay typically 10% from the measured ones, but small ones can be far off, and in four salts with nearly degenerate d orbitals Fe's Mössbauer splittings were mostly 1.6 to 3 times too large."}, "notes": ["The gradients are for atoms at rest. Vzz is the tensor's principal value of largest size. A coupling is the size of eQVzz/h, for the isotope's tabulated quadrupole moment Q (Stone, IAEA, INDC(NDS)-0833, 2021). A site's number counts its element's sites in the structure's order.", "Spin–orbit coupling is left out, which can move the gradients at and beside Ce and Pa. In our tests it moved some heavy elements' by next to nothing, and Bi's in Bi₂Se₃ by over half.", "The remaining notes are on the crystal's structure and ground state.", "Few compounds of Pa have been made, so a missing competing phase is likelier than usual.", "r²SCAN leaves the 4f electron of trivalent Ce at the Fermi level, which can make an insulator a metal. A partly filled 4f shell has several states in r²SCAN, and a calculation can end in one that is up to 0.1 eV per atom above the lowest.", "A partly filled 5f shell has several states in r²SCAN, and a calculation can end in one that is up to 0.1 eV per atom above the lowest, with another gap and another ranking of the magnetic orders.", "r²SCAN puts the filled 5f levels of protactinium too high and the empty ones too low, which can close a gap, and then makes its magnetic order unreliable.", "r²SCAN+rVV10 can give a metal moments that are too large, or that the real one lacks, and can choose the wrong order."], "caution": "Some of these results are doubtful; see the notes after them.", "values": {"sites": {"Rb1": {"Vzz_1e21_V_per_m2": -4.39, "asymmetry": 0.09, "Vzz_axis": "at 42° to its shortest bond (to Se)", "isotope": "87Rb", "quadrupole_coupling_size_MHz": 14.2, "highest_NQR_line_MHz": 7.1}, "Rb2": {"Vzz_1e21_V_per_m2": -4.26, "asymmetry": 0.04, "Vzz_axis": "at 43° to its shortest bond (to Se)", "isotope": "87Rb", "quadrupole_coupling_size_MHz": 13.7, "highest_NQR_line_MHz": 6.87}, "Ce": {"Vzz_1e21_V_per_m2": null}, "Pa": {"Vzz_1e21_V_per_m2": null}, "Se1": {"Vzz_1e21_V_per_m2": 0.49, "asymmetry": 0.82}, "Se2": {"Vzz_1e21_V_per_m2": 0.49, "asymmetry": 0.77}}}, "structure": {"cell": {"a": 7.558, "b": 13.075, "c": 8.289, "beta": 107.69}, "sites": [["Rb", "2a", 0, 0, 0], ["Rb", "4g", 0, 0.3313, 0], ["Ce", "4h", 0, 0.1673, 0.5], ["Pa", "2d", 0, 0.5, 0.5], ["Se", "4i", 0.2425, 0, 0.7035], ["Se", "8j", 0.2306, 0.3378, 0.7039]], "relaxed_in": "r²SCAN+rVV10", "starting_structure": "a calculated one from the Alexandria database"}, "ground_state": {"method": "r²SCAN+rVV10", "program": "dft", "energy_above_hull_meV_per_atom": 18, "magnetic_order": "ferromagnetic", "kind_of_order_is_decided_in_this_method": false}, "notes_on_the_results": {"notes": ["In 10²¹ V/m², Vzz comes out as +3.11 (asymmetry 0.36) at Ce and +8.51 (asymmetry 0.52) at Pa. That isn't given as a value, since the f shell may be partly filled, and this calculation can't be relied on for which of its orbitals are filled.", "At Se1 and Se2, a coarser mesh of k-points may change the gradient by up to a quarter, or by 0.04 × 10²¹ V/m² where it is small.", "The gradients are those of the magnetic state, whose order, uneven filling of the orbitals or slight distortion can give a site a gradient or an asymmetry that the structure's symmetry forbids. Where it makes a site's atoms differ, the largest is given. Vzz runs from +0.26 to +0.49 at Se2. An NQR line leaves out the hyperfine field of that order, which would split it.", "Where the asymmetry is near 1, Vzz's sign and axis say little.", "The remaining notes are on the crystal's structure and ground state.", "The ground state's moments on protactinium are the spins alone, without the orbital moments that spin–orbit coupling brings. The real moments on protactinium, and their order, may be quite different, or they may vanish.", "The magnetic order is undecided, since an order that lay near or below parallel spins in rougher runs has no final run on this structure.", "A distortion to a lower symmetry shifts atoms by up to 0.02 Å, which is averaged out in the structure that is given."]}, "run_times": {"this_property": ["r²SCAN+rVV10 single point with electric field gradients (24 atoms, 280 k-points, spin-polarised): 26 min on 32 vCPUs (Intel Xeon).", "r²SCAN+rVV10 single point with electric field gradients (24 atoms, 140 k-points, spin-polarised): 16 min on 16 vCPUs (Intel Xeon).", "r²SCAN+rVV10 single point with electric field gradients, with its SCF unconverged (24 atoms, 140 k-points, spin-polarised): 18 min on 16 vCPUs (AMD EPYC).", "Together these used 23 vCPU-hours."]}}